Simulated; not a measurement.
{"formula": "Ti5FeZn4", "space_group": "P4/mmm", "property": "magnetocrystalline anisotropy and orbital moments", "method": {"name": "r²SCAN with spin–orbit coupling, in the projected form, by second variation, summed by tetrahedra", "program": "dft", "known_error": "On 20 ferromagnetic metals in our tests, given their measured structures and orders, it had the measured easy direction for 16 and the anisotropy constant within a factor of two for 10, but another order can reverse its sign. r²SCAN has no unique form for spins that can tilt. On 60 random magnets with small cells, in the DFT code but with smearing, older PAW data and coarser k-meshes, the spin–orbit part in its multicollinear form, which we trust less, differed from the projected form's by a median of 21%, and had the other sign for 6. In the projected form, second variation came within 10% of self-consistent runs for 56 of the 58 of those that had both."}, "notes": ["The anisotropy is for 0 K, and includes the dipolar energy. We haven't tested the orbital moments against measurements.", "An element's sites are numbered as they come in the structure.", "The remaining notes are on the crystal's structure and ground state.", "r²SCAN puts the magnetic metals Cr, Fe and Co too low in energy beside many of their compounds, so one that has been made can seem unstable, most of all where that element is among its competing phases.", "r²SCAN can give a metal moments that are too large, or that the real one lacks, and can choose the wrong order."], "structure": {"cell": {"a": 3.019, "c": 16.484}, "sites": [["Ti", "1a", 0, 0, 0], ["Ti", "2g", 0, 0, 0.2084], ["Ti", "2g", 0, 0, 0.4133], ["Fe", "1d", 0.5, 0.5, 0.5], ["Zn", "2h", 0.5, 0.5, 0.1045], ["Zn", "2h", 0.5, 0.5, 0.3113]], "relaxed_in": "r²SCAN", "starting_structure": "a calculated one from the Alexandria database"}, "values": {"anisotropy_constant_MJ_per_m3": -0.084, "anisotropy_energy_meV_per_magnetic_atom": -0.079, "easy_plane_at_right_angles_to": "c", "direction_is_clear_of_the_k_point_error": true, "orbital_moments_μB": {"spins along c": {"Ti1": -0.015, "Ti2": -0.014, "Ti3": -0.013, "Fe": 0.026}, "spins along a": {"Ti1": -0.012, "Ti2": -0.009, "Ti3": -0.013, "Fe": 0.026}}}, "ground_state": {"method": "r²SCAN", "program": "dft", "energy_above_hull_meV_per_atom": 21, "magnetic_order": "ferrimagnetic"}, "notes_on_the_results": {"notes": ["Spin–orbit coupling is added to the collinear state by second variation. In r²SCAN the spin moments within atomic spheres are Ti1 −0.77, Ti2 0.63, Ti3 −0.63, Fe 1.65 μB. The magnetic atoms are taken to be those of Fe.", "The spins lie in the plane at right angles to c. Along c they cost 0.079 meV per magnetic atom more, so K = −0.084 MJ/m³, to within about 0.002 from the k-points and how they are summed.", "In meV per magnetic atom, the energy along a less that along c is made of −0.032 from spin–orbit coupling in second variation with smearing, −0.003 from removing the smearing and −0.043 from the dipolar fields between the atoms (without a sample's shape). Half the change in each element's spin–orbit energy is Ti +0.008, Fe −0.023, Zn −0.017. That splits what two elements cause together equally between them, and would add up to the first part if second order were exact.", "Orbital moments are means over a site's atoms, projected on orthogonalised (Löwdin) atomic orbitals, in second variation, and positive where parallel to the atom's spin.", "The dipolar part is summed over the spin density of the run without spin–orbit coupling. It leaves out each atom's field on itself, taking an atom to be all the points that lie nearest to it. With touching spheres as the atoms, it would be −0.044 meV per magnetic atom, in place of −0.043.", "In its projected form, r²SCAN sees the spin density only along the direction that is being tested, so a tilt of the spins away from that direction has no exchange field.", "The finest k-mesh has 2,304 points. The directions' energies are summed on it by tetrahedra, which have no smearing but converge more slowly with the k-mesh. The density, the spin and orbital moments and the elements' shares have a Gaussian smearing of 0.1 eV. The PAW data and the cutoff, of 561 eV, are the defaults of the DFT code."]}, "run_times": {"this_property": ["r²SCAN single point (10 atoms, 288 k-points, spin-polarised): 31 s on 4 vCPUs (Intel Xeon).", "NumPy and SciPy, dipolar sum over the spin density: 5 s on 4 vCPUs (Intel Xeon).", "r²SCAN single point with force-theorem magnetic anisotropy, continued from the converged state (10 atoms, 288 k-points, 2,304-point k-mesh for the non-self-consistent bands, spin-polarised): 2.7 min on 4 vCPUs (Intel Xeon).", "Together these used 13 vCPU-minutes."]}}